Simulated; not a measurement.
{"material": "AuAl", "family": "compounds of solder joints and wire bonds", "design": {"compound": "AuAl", "pad": "Au", "solder": "Al"}, "formula": "AuAl", "started_from": "a structure of the plain compound from a list of calculated crystals, which a learned potential may have relaxed", "space_group_of_that_start": "P2_1/m", "method": "r²SCAN, at 0 K, with the cell and atoms relaxed and without spin–orbit coupling", "check_against_measurements": {"summary": "For plain compounds the change of volume passed its check against diffraction, where differences between two missed by 1.6 percentage points (root mean square, 106 crystals), or 2.1 for those of Fe and Co (19). Differences in the heat missed calorimetry's by 11 kJ for each mole of atoms on 44 crystals, and by 9 on 8 of Fe and Co. Young's modulus was compared with measurements on 15, one of them calculated in another structure, while Fe₃Al, tried later, gave no value. The energy above rivals is unchecked.", "properties": {"change of volume": {"bar": "met", "least_change_taken_as_resolved": "2.2 percentage points"}, "heat of reaction": {"bar": "missed, with an error in a change of 11 kJ for each mole of atoms, against a bar of 8 and 27 for predicting no change", "least_change_taken_as_resolved": "11.1 kJ/mol of atoms"}, "Young's modulus": {"bar": "missed, with an error in a ratio of a factor of 1.33, against a bar of 1.22 and 1.58 for predicting no change", "least_change_taken_as_resolved": "34%"}}}, "warnings": "The compound is in the lowest of the ordered structures that were tried, which isn't always the one that is known, and it may form only when hot or under pressure. Most measured compounds of Cu, Ni, Fe and Co give out more heat than is calculated, so a positive heat needn't mean that one doesn't form. The rivals are the elements and a list of binary compounds, calculated in the same way, with no solid solutions or ternary compounds. Phonons aren't tested.", "volume_change_on_forming_from_the_solid_elements_percent": 2.63, "heat_of_formation_kJ_per_mole_of_atoms": -39.05, "energy_above_its_rivals_kJ_per_mole_of_atoms": -0.38, "rivals_lowest_mixture_by_shares_of_the_atoms": {"Au2Al": 0.5, "AuAl2": 0.5}, "largest_move_of_an_atom_on_relaxing_angstrom": 0.06, "largest_strain_of_the_cells_shape_percent": 1.8, "passes_the_test_of_stability": true, "test_of_stability": "On relaxing, no atom moves by over 0.6 Å and the cell's shape strains by at most 12%. The crystal also lies at most 5 kJ for each mole of atoms above its rivals, or, if the compound without additives already lies above its own rivals, at most 5 kJ more than that.", "volume_cubic_angstrom_per_atom": 17.165, "density_g_per_cm3": 10.832, "structure_before_relaxing": {"cell_angstrom": [[6.3301, 0.0, 0.0], [0.0, 3.5169, 0.0], [-0.1092, 0.0, 6.3322]], "symbols": ["Al", "Al", "Al", "Al", "Au", "Au", "Au", "Au"], "fractional_positions": [[0.82227, 0.75, 0.56402], [0.17773, 0.25, 0.43598], [0.32049, 0.75, 0.92738], [0.67951, 0.25, 0.07262], [0.48993, 0.75, 0.30973], [0.51007, 0.25, 0.69027], [0.99733, 0.75, 0.1886], [0.00267, 0.25, 0.8114]]}, "structure_after_relaxing": {"cell_angstrom": [[6.3363, 0.0, -0.0604], [0.0, 3.4271, 0.0], [-0.1696, 0.0, 6.3253]], "symbols": ["Al", "Al", "Al", "Al", "Au", "Au", "Au", "Au"], "fractional_positions": [[0.82216, 0.75, 0.55479], [0.17784, 0.25, 0.44521], [0.32067, 0.75, 0.922], [0.67932, 0.25, 0.078], [0.48145, 0.75, 0.30961], [0.51855, 0.25, 0.69039], [1.00294, 0.75, 0.18762], [-0.00294, 0.25, 0.81238]]}, "hill_moduli_GPa": {"young": 90.2, "bulk": 113.1, "shear": 33.0}, "elastic_constants_in_the_relaxed_structures_axes_GPa": [[180.7, 108.1, 90.3, -0.0, 12.1, 0.0], [108.1, 111.1, 112.8, -0.0, -14.5, -0.0], [90.3, 112.8, 206.0, 0.0, -14.7, -0.0], [-0.0, -0.0, 0.0, 87.7, -0.0, -1.3], [12.1, -14.5, -14.7, -0.0, 29.8, 0.0], [0.0, -0.0, -0.0, -1.3, 0.0, 54.1]], "elasticity": "Voigt order xx, yy, zz, yz, xz, xy, with engineering shears, from stresses under strains of about 1% with the atoms relaxed. The moduli are Hill's means for random grains.", "run_times": ["r²SCAN relaxation of the cell, 2 runs (8 atoms): 131 to 203 s each on 16 vCPUs (AMD EPYC, Intel Xeon).", "r²SCAN relaxation in a strained cell, 8 runs (8 atoms): 101 to 233 s each on 16 vCPUs (AMD EPYC, Intel Xeon).", "r²SCAN relaxation in a strained cell, 2 runs (8 atoms): 98 to 111 s each on 60 vCPUs (AMD EPYC).", "r²SCAN bands in the DFT code (8 atoms): 34 s on 16 vCPUs (AMD EPYC)."]}